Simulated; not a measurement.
{"formula": "Na2CoP2O7", "space_group": "P4_2/mnm", "property": "lattice thermal conductivity", "of": {"temperature_K": 300}, "method": {"name": "harmonic phonons by finite displacements in r²SCAN+U", "program": "Our DFT code for the forces and phonopy 4.13 for the interpolation, with our own scripts for the force constants and sums", "known_error": "In our tests of r²SCAN, 11 of 136 crystals with a measured structure had an imaginary mode, and in 7 crystals whose lowest mode was at 20i to 73i cm⁻¹, VASP's lay within 9 cm⁻¹ of it."}, "notes": ["The remaining notes are on the crystal's structure and ground state.", "A real form can lie above another if it is made at high pressure or temperature. DFT can also misrank two forms, as r²SCAN puts rutile above anatase, and hcp Co above bcc.", "In our tests on oxides, the gap in r²SCAN with a U missed measured ones by 0.5 eV on average, and was about as often too wide as too narrow.", "r²SCAN+U can choose the wrong magnetic order, or give one to a crystal that really has none."], "caution": "Some of these results are doubtful; see the notes after them.", "values": {"conductivity_W_per_m_K": null}, "structure": {"cell": {"a": 7.751, "c": 10.257}, "sites": [["Na", "4f", 0.1451, 0.1451, 0], ["Na", "4g", 0.3064, 0.6936, 0], ["Co", "4d", 0, 0.5, 0.25], ["P", "8j", 0.3616, 0.3616, 0.2083], ["O", "4e", 0, 0, 0.3478], ["O", "8j", 0.3627, 0.3627, 0.3548], ["O", "16k", 0.0803, 0.6935, 0.3561]], "relaxed_in": "r²SCAN+U (U = 2.3 eV on Co)", "starting_structure": "a calculated one from the Materials Project"}, "ground_state": {"method": "r²SCAN+U", "program": "our DFT code", "energy_above_hull_meV_per_atom": 11, "magnetic_order": "antiferromagnetic"}, "notes_on_the_results": {"notes": ["No conductivity was calculated, since the Boltzmann equation needs every phonon to be real.", "There are imaginary modes at 6 of the 6 wavevectors that were calculated. The lowest calculated mode is 105i cm⁻¹ at M. It has 96% of its kinetic energy on O, and moves the atoms mostly perpendicular to c. O moves furthest. So the crystal would distort at 0 K, unless zero-point motion prevents it. Heat can make such a structure stable, which harmonic phonons can't show.", "The remaining notes are on the crystal's structure and ground state.", "The crystal lies 11 meV per atom above another structure of this formula, one built by analogy with a form of Na₂ZnP₂O₇, in space group P2_1/c."]}, "run_times": {"this_property": ["Our DFT code, r²SCAN+U single point, 93 runs (spin-polarised): from 31 s (48 atoms, 32 k-points) to 3.4 min (96 atoms, 16 k-points) on 16 vCPUs, summing to 2.8 h.", "Our DFT code, PBEsol+U single point, 2 runs (48 atoms, 3×3×3 k-mesh, spin-polarised): 49 to 50 s each on 4 vCPUs (AMD EPYC).", "Our DFT code, PBEsol+U single point (48 atoms, 64 k-points, spin-polarised): 38 s on 16 vCPUs (AMD EPYC).", "Our DFT code, PBEsol+U search for the lowest filling of the orbitals (48 atoms, 4 k-points, spin-polarised, light settings): 77 s on 4 vCPUs (AMD EPYC).", "Our DFT code, PBEsol+U relaxation (48 atoms, 3×3×3 k-mesh, spin-polarised, 6 steps): 28 s on 16 vCPUs (AMD EPYC).", "Our DFT code, PBEsol+U single point with band energies, 2 runs (48 atoms, 64 k-points, spin-polarised): 63 s (bands at 29 k-points) and 64 s (bands at 21 k-points) on 16 vCPUs (AMD EPYC).", "Our DFT code, PBEsol+U DFPT permittivity and Born charges with their ground state (48 atoms, 3×3×3 k-mesh, further k-points of its own for the field's response, spin-polarised): 98 s on 16 vCPUs (AMD EPYC).", "phonopy, phonon spectrum and thermal properties from given force constants (48 atoms): 10 s on 4 vCPUs (AMD EPYC).", "phonopy, phonon density of states from given force constants (48 atoms): 3 s on 4 vCPUs (AMD EPYC).", "Together these used 46 vCPU-hours."]}}